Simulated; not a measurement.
{"formula": "TlBiTe2", "space_group": "R-3m", "property": "the gap and the moments in a hybrid functional", "method": {"name": "a hybrid functional, starting from the crystal as relaxed in r²SCAN+rVV10", "program": "dft", "settings": {"hybrid": "r2SCAN0"}, "run_in": "r²SCAN0", "as_run": ["The DFT code calculated the crystal as relaxed in r²SCAN+rVV10, with no atom moved, in r²SCAN0, which has 25% exact exchange at every range, with the rest of exchange and correlation from r²SCAN."], "in_general": "Bands and any moments are made self-consistent in the hybrid from the ground state's magnetic order, with atoms held and without spin–orbit coupling. The less a crystal screens, the more exact exchange it needs. In our tests against 125 nonmagnetic solids' measured gaps, HSE06 was mostly nearer where PBE0 gave under 5 eV, which averaged 0.5 too wide. PBE0 was nearer above. Beyond 6.5 eV both fell short. The DFT code gives the levels and the moments, and our own scripts find the band edges among them.", "caveats": ["Spin–orbit coupling, which is left out, may narrow or close this gap. In our tests on 266 insulators with bismuth, pooled over methods from PBE and r²SCAN to hybrids and G₀W₀, it took 0.45 eV off the gap in the median, and up to 1.7."]}, "notes": ["The DFT code calculated the crystal as relaxed in r²SCAN+rVV10, with no atom moved, in r²SCAN0, which has 25% exact exchange at every range, with the rest of exchange and correlation from r²SCAN."], "values": {"band_gap_by_r²SCAN0_in_eV": 1.33}, "structure": {"cell": {"a": 4.522, "c": 23.504}, "sites": [["Tl", "3a", 0, 0, 0], ["Bi", "3b", 0, 0, 0.5], ["Te", "6c", 0, 0, 0.242]], "relaxed_in": "r²SCAN+rVV10", "starting_structure": "a calculated one from the Materials Project"}, "notes_on_the_results": {"notes": ["Band gap (r²SCAN0): 1.33 eV, direct, at Γ. Spin–orbit coupling, which is left out, may narrow or close this gap. In our tests on 266 insulators with bismuth, pooled over methods from PBE and r²SCAN to hybrids and G₀W₀, it took 0.45 eV off the gap in the median, and up to 1.7. r²SCAN+rVV10's own gap is 0.55 eV, and direct."]}, "run_times": {"this_calculation": ["r²SCAN0 single point (4 atoms, 108 k-points): 7 s on 16 vCPUs (AMD EPYC).", "r²SCAN0 single point with band energies (4 atoms, 108 k-points, bands at 2 k-points): 10 s on 16 vCPUs (AMD EPYC).", "Together these used 4.5 vCPU-minutes."]}}